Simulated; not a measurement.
{"formula": "MnFe6Al5", "space_group": "Cmmm", "property": "magnetic ground state among collinear orders", "method": {"name": "r²SCAN", "program": "dft", "known_error": "On metals of V to Ni other than oxides and halides in our tests, it told rightly whether a magnet has a net moment or is an antiferromagnet in 82 of 96, made strong magnets' net moments 14% too large on average, and gave moments to 13 of 22 that have no magnetic order. Its competing phases and elements may have used one too. Put on one zero, their energies agreed within 0.13 meV per atom in nine of ten, but about one magnetic run in fifty ended in another state."}, "notes": ["The moments are spins alone, and a site's is that within a sphere whose radius is about 0.4 of its atom's shortest bond.", "A label such as Fe1 counts that element's sites, in the structure's order.", "r²SCAN puts the magnetic metals Cr, Fe and Co too low in energy beside many of their compounds, so one that has been made can seem unstable, most of all where that element is among its competing phases.", "r²SCAN can give a metal moments that are too large, or that the real one lacks, and can choose the wrong order."], "caution": "Some of these results are doubtful; see the notes after them.", "values": {"magnetic_order": "antiferromagnetic", "kind_of_order_is_decided_in_this_method": true, "net_moment_μB_per_formula_unit": 0.0, "site_moments_μB": {"Mn": [3.16, -3.16], "Fe1": [2.31, -2.31], "Fe2": [2.31, -2.31]}, "list_of_orders": [{"order": "spins opposed in none of the Fe1–Fe1 pairs at 2.42 Å, none of the Fe2–Mn pairs at 2.60 Å, none of the Fe1–Mn pairs at 2.64 Å and all of the Fe2–Fe2 pairs at 2.94 Å", "energy_meV_per_magnetic_atom": -1.0}, {"order": "parallel spins", "energy_meV_per_magnetic_atom": 0}, {"order": "the ground state's order (spins opposed in none of the Fe1–Fe1 pairs at 2.42 Å, none of the Fe2–Mn pairs at 2.60 Å, all of the Fe1–Mn pairs at 2.64 Å and all of the Fe2–Fe2 pairs at 2.94 Å)", "energy_meV_per_magnetic_atom": 6.2}, {"order": "spins opposed in all of the Fe1–Fe1 pairs at 2.42 Å, none of the Fe2–Mn pairs at 2.60 Å, half of the Fe1–Mn pairs at 2.64 Å and none of the Fe2–Fe2 pairs at 2.94 Å", "energy_meV_per_magnetic_atom": 42}, {"order": "Fe opposed to Mn (spins opposed in none of the Fe1–Fe1 pairs at 2.42 Å, all of the Fe2–Mn pairs at 2.60 Å, all of the Fe1–Mn pairs at 2.64 Å and none of the Fe2–Fe2 pairs at 2.94 Å)", "energy_meV_per_magnetic_atom": 91}]}, "structure": {"cell": {"a": 4.28, "b": 12.821, "c": 5.503}, "sites": [["Mn", "2a", 0, 0, 0], ["Fe", "4l", 0, 0.5, 0.2628], ["Fe", "8n", 0, 0.1664, 0.2431], ["Al", "2d", 0, 0, 0.5], ["Al", "4i", 0, 0.3382, 0], ["Al", "4j", 0, 0.3296, 0.5]], "relaxed_in": "r²SCAN", "starting_structure": "a calculated one from the Alexandria database"}, "ground_state": {"method": "r²SCAN", "program": "dft", "energy_above_hull_meV_per_atom": 108}, "notes_on_the_results": {"notes": ["By their coarse meshes of k-points, the list's energies can be several meV off.", "Spins are parallel out to 2.52 Å, and opposed in all of the Fe1–Mn pairs at 2.58 Å and in none of the Fe1–Fe1 pairs at 2.61 Å. The spins form alternating (100) layers, 2.1 Å apart.", "This is the lowest state found from 43 collinear starts. The list's distances and energies, per Mn or Fe atom, are from rougher runs with fewer k-points, on the structure relaxed from parallel spins. With the two compared states relaxed and with the full k-points, this state lies 18.2 meV per Mn or Fe atom below parallel spins. The order that is lowest in the list ends 13.3 meV per Mn or Fe atom above this one. The list leaves out further states, from +13.4 up.", "This order ends lower than in the list, after a relaxation that strains the crystal by up to 1.6% and shifts atoms by up to 0.14 Å."]}}